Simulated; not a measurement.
{"formula": "Gd2GeI2", "space_group": "P-3m1", "property": "band gap", "method": {"name": "HSE06, without phonons or spin–orbit coupling, but for the values that name the coupling", "program": "dft", "known_error": "In our tests on 27 semiconductors to which it gave under 1 eV, HSE06 missed the measured gap by 0.2 eV on average."}, "notes": ["Whether the gap is direct is judged in the zone of the magnetic cell, which is twice as large as the crystal's primitive cell and folds its bands.", "That is with the moments along c, and is only an estimate, since a magnet's band edges may be other states in the two methods.", "The remaining notes are on the crystal's structure and ground state.", "r²SCAN+rVV10 can choose the wrong magnetic order, or give one to a crystal that really has none."], "structure": {"cell": {"a": 4.253, "c": 10.645}, "sites": [["Gd", "2d", "1/3", "2/3", 0.1484], ["Ge", "1a", 0, 0, 0], ["I", "2d", "1/3", "2/3", 0.6627]], "relaxed_in": "r²SCAN+rVV10", "starting_structure": "a calculated one from the Open Quantum Materials Database"}, "values": {"band_gap_eV": 0.5, "gap_type": "direct", "least_direct_gap_eV": 0.5, "band_gap_with_spin_orbit_eV": 0.42}, "ground_state": {"method": "r²SCAN+rVV10", "program": "dft", "energy_above_hull_meV_per_atom": 0, "band_gap_eV": 0.36, "band_gap_with_spin_orbit_eV": 0.28, "magnetic_order": "antiferromagnetic"}, "notes_on_the_results": {"notes": ["The gap with spin–orbit coupling is HSE06's, less the 0.08 eV that the coupling takes from the gap in r²SCAN+rVV10 on this structure.", "The coupling changes the ground state's gap by at most a third, and on average narrows its direct gaps by under a third of the least one, so the bands are taken not to be inverted by it."]}, "run_times": {"this_property": ["HSE06 single point with band energies, 2 runs (10 atoms, 30 k-points, bands at 6 k-points, spin-polarised): 48 to 64 s each on 16 vCPUs (AMD EPYC).", "PBEsol+U single point, 2 runs (10 atoms, 8 k-points, spin-polarised): 5 to 7 s each on 4 vCPUs (AMD EPYC).", "PBEsol+U search for the lowest filling of the orbitals (10 atoms, 8 k-points, spin-polarised, light settings): 26 s on 4 vCPUs (AMD EPYC).", "Together these used 32 vCPU-minutes."]}}